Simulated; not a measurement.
{"formula": "BaGeO3", "space_group": "C2/c", "property": "point defect", "of": {"defect": "F on O's site", "site": ["O", "8f", 0.2212, 0.4085, 0.3885]}, "method": {"name": "HSE06 supercell at one k-point, with the atoms held where r²SCAN left them after a search in PBEsol, and corrected for its size", "program": "VASP 6.6.1, with our DFT code for the band gap and the permittivities, and pydefect 0.10.1 for the correction"}, "notes": ["Only the nearest neighbours are listed, so longer bonds may be left out.", "The remaining notes are on the crystal's structure and ground state.", "The gap in r²SCAN is typically 20 to 30% too narrow, by our tests."], "caution": "Some of these results are doubtful; see the notes after them.", "values": {"host_band_gap_eV": 5.42, "stable_charges": [1, -1], "transition_levels": [{"charges": "+1/-1", "above_valence_band_eV": 3.69, "below_conduction_band_eV": 1.73}]}, "structure": {"cell": {"a": 13.221, "b": 7.651, "c": 11.681, "beta": 111.69}, "sites": [["Ba", "4c", 0.25, 0.25, 0], ["Ba", "8f", 0.0869, 0.2404, 0.4993], ["Ge", "4e", 0, 0.8319, 0.25], ["Ge", "8f", 0.1243, 0.4577, 0.2468], ["O", "4e", 0, 0.3635, 0.25], ["O", "8f", 0.0479, 0.069, 0.8919], ["O", "8f", 0.1093, 0.3078, 0.7484], ["O", "8f", 0.1253, 0.409, 0.1037], ["O", "8f", 0.2212, 0.4085, 0.3885]], "relaxed_in": "r²SCAN", "starting_structure": "a calculated one from the Alexandria database"}, "ground_state": {"method": "r²SCAN", "program": "our DFT code", "energy_above_hull_meV_per_atom": 0, "magnetic_order": "none"}, "notes_on_the_results": {"notes": ["Charges from +1 to −1 were calculated, in a supercell of 90 atoms whose images lie 11.7 Å apart. There, at one mean-value k-point, away from Γ, VASP relaxed 13 defect structures with PBEsol, and then, with r²SCAN, the best at each charge that the defect held. A relaxation stops, often at its first step in the second functional, once it is predicted to gain under 4 meV more in the first or 8 meV in the second, and that gain is counted. One that runs out of steps may have up to 50 meV left. The size correction (after Kumagai and Oba) uses a static permittivity of 7.2 to 8.8 by axis. Of three sites it is on the one that is lowest at a charge of +1, by 0.01 and 0.89 eV in PBEsol. Its other charges were started only there, and on another site its levels may differ. Of the five sites that O has, only three were calculated.", "VASP then ran HSE06 on three of the defect's structures and on the perfect cell, with the atoms held. Those are the states that were stable in r²SCAN or might become so, and the hybrid hasn't tested any other charge. The valence-band top is the perfect cell's highest level, moved by r²SCAN's step from its k-point to the true top, and the gap of 5.4 eV is HSE06's by our DFT code.", "As the Fermi level rises through the gap, the defect's charge goes from +1 to −1. (+1/−1) lies 3.69 eV above the valence-band top and 1.73 eV below the conduction-band bottom. It takes more than one electron at once (negative U), and there the charge 0 lies 0.33 eV higher.", "Counting from the valence-band top, the study from r²SCAN's energies, in the same gap, has (+1/−1) at 3.59 eV.", "At a charge of +1, it has 1 Ge at 1.82 Å, where O had 1 Ge at 1.72 Å. At a charge of −1, it has 3 Ba at 2.53 Å, 3 O at 2.84 to 2.94 Å and 1 Ge at 2.88 Å, where O had 1 Ge at 1.72 Å and 1 Ba at 2.64 Å, and lies 1.2 Å off the site.", "HSE06 often makes so wide a gap too narrow, by a few tenths of an eV or, in the widest, by over 2 eV, so levels may lie further from one edge or both than is given, and one just inside the true gap may be missed."], "on_the_method": {"known_error": "Twenty donors' levels were 0.13 eV from measured ones on average, but the eight deeper than 0.1 eV were 0.3 off and the worst 1.2."}}, "run_times": {"this_property": ["Our DFT code, r²SCAN single point (30 atoms, 18 k-points): 13 s on 4 vCPUs (AMD EPYC).", "Our DFT code, HSE06 single point with band energies (30 atoms, 15 k-points, bands at 1 k-point): 3.1 min on 16 vCPUs (AMD EPYC).", "Our DFT code, r²SCAN single point with band energies (30 atoms, 42 k-points, bands at 4 k-points): 9 s on 16 vCPUs (AMD EPYC).", "Our DFT code, r²SCAN DFPT Γ-point phonons, permittivity and Born charges with their ground state (30 atoms, 18 k-points, further k-points of its own for the field's response): 1.8 min on 16 vCPUs (AMD EPYC).", "pydefect, finite-size charge corrections, 14 runs: 2 to 3 s each on 4 vCPUs (AMD EPYC), summing to 37 s.", "Its runs, timed or not, include those on the perfect crystal, and the semilocal search for the defect's structures."]}}